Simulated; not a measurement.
{"formula": "Ca2BiVO6", "space_group": "Cmc2_1", "property": "point defect", "of": {"defect": "N on O's site", "site": ["O", "4a", 0, 0.0534, 0.3216]}, "method": {"name": "DD-RSH-CAM supercell at one k-point, with the atoms held where r²SCAN left them after a search in PBEsol, and corrected for its size", "program": "VASP 6.6.1, with our DFT code for the band gap and the permittivities, and pydefect 0.10.1 for the correction", "known_error": "Four deep acceptors' levels were 0.4 to 1.2 eV deeper than measured."}, "notes": ["Only the nearest neighbours are listed, so longer bonds may be left out."], "caution": "Some of these results are doubtful; see the notes after them.", "values": {"host_band_gap_eV": 5.47, "stable_charges": null, "transition_levels": [{"charges": "+2/-1", "above_valence_band_eV": null, "below_conduction_band_eV": null}]}, "structure": {"cell": {"a": 8.877, "b": 11.937, "c": 5.545}, "sites": [["Ca", "8b", 0.1965, 0.1064, 0], ["Bi", "4a", 0, 0.4099, 0.0139], ["V", "4a", 0, 0.1836, 0.4523], ["O", "4a", 0, 0.0534, 0.3216], ["O", "4a", 0, 0.1825, 0.7621], ["O", "8b", 0.1525, 0.496, 0.7532], ["O", "8b", 0.1559, 0.2475, 0.3343]], "relaxed_in": "r²SCAN", "starting_structure": "a calculated one from the Materials Project"}, "ground_state": {"method": "r²SCAN", "program": "our DFT code", "energy_above_hull_meV_per_atom": 0, "magnetic_order": "none"}, "notes_on_the_results": {"notes": ["Charges from +3 to −1 were calculated, in a supercell of 80 atoms whose images lie 10.5 Å apart. There, at one mean-value k-point, away from Γ, VASP relaxed 21 defect structures with PBEsol, and then, with r²SCAN, the best at each charge that the defect held. A relaxation stops, often at its first step in the second functional, once it is predicted to gain under 4 meV more in the first or 8 meV in the second, and that gain is counted. One that runs out of steps may have up to 50 meV left. The size correction (after Kumagai and Oba) uses a static permittivity of 9.9 to 15.7 by axis. Of three sites it is on the one that is lowest at a charge of −1, by 0.20 and 0.60 eV in PBEsol. Its other charges were started only there, and on another site its levels may differ. Of the four sites that O has, only three were calculated.", "VASP then ran DD-RSH-CAM on five of the defect's structures and on the perfect cell, with the atoms held. Those are the states that were stable in r²SCAN or might become so, and the hybrid hasn't tested any other charge. The valence-band top is the perfect cell's highest level, moved by r²SCAN's step from its k-point to the true top, and the gap of 5.5 eV is DD-RSH-CAM's by our DFT code. These values leave out spin–orbit coupling, which hardly changes the ground state's gap. DD-RSH-CAM's share of exact exchange falls from 100% at short range to 26% at long range, which is the inverse of the crystal's electronic permittivity, and is half way between at 0.4 Å. Where a band edge is made of d levels whose shell isn't full, DD-RSH-CAM's gap can be far too wide: by 1 to 3 eV in the monoxides from MnO to NiO (Liu et al., 2020, J. Phys.: Condens. Matter 32, 015502). In our tests it is 0.7 eV too wide in TiO₂, whose shell is empty, and in LiCoO₂, whose cobalt has no moment, it is 6.5 eV where HSE06 gives 4.2.", "The study in r²SCAN has these doubts. The closed shell at a charge of +1 came out unstable beside a stable open one, from whose structure it wasn't started. So a lower form or spin of it may have been missed, and its energy and levels aren't settled. The hybrid ran only on its structures, so a level beside a charge of +1 isn't settled here either.", "As the Fermi level rises through the gap, the defect's charge seems to go from +2 to −1. (+2/−1) isn't settled, and came out 1.86 eV above the valence-band top and 3.62 eV below the conduction-band bottom. It takes more than one electron at once (negative U), and there the charge +1 lies 0.67 eV higher and 0 lies 0.07 eV higher.", "Counting from the valence-band top, the study from r²SCAN's energies, in HSE06's gap of 4.2 eV, has (+2/−1) at 0.86 eV. That puts (+2/−1) 3.34 eV below HSE06's conduction-band bottom. Not all of that study's levels are settled.", "At a charge of −1, it has 1 V at 1.70 Å, where O had 1 V at 1.72 Å. At a charge of +2, with one unpaired electron and 90% of the atoms' spin on one N, one V and one O, it has 1 O at 1.36 Å and 1 V at 1.90 Å, where O had 1 V at 1.72 Å, and lies 1.2 Å off the site, and one O atom has moved 1.6 Å towards the defect's site.", "At a charge of +3, DD-RSH-CAM leaves a force of 3.1 eV/Å, net of any in the perfect cell, on an atom of a localised state that misses being stable by 0.14 eV, so that state might gain up to some tenths of an eV by relaxing.", "The remaining notes are on the crystal's structure and ground state.", "Without spin–orbit coupling, a wide gap in r²SCAN of an oxide of Bi is typically within about 10% of the measured edge of absorption."]}, "run_times": {"this_property": ["Our DFT code, r²SCAN DFPT permittivity and Born charges with their ground state (20 atoms, 36 k-points, further k-points of its own for the field's response): 95 s on 4 vCPUs (Intel Xeon Platinum 8175M).", "Our DFT code, RPA@r²SCAN dielectric matrix at one q-point with its ground state (20 atoms, 2 k-points, 1,226 empty bands, 150 eV screening cutoff): 18 s on 16 vCPUs (AMD EPYC).", "Our DFT code, DD-RSH-CAM single point (20 atoms, 36 k-points): 70 s on 16 vCPUs (AMD EPYC).", "Our DFT code, DD-RSH-CAM's screened stand-in single point with band energies (20 atoms, 36 k-points, bands at 4 k-points): 2.2 min on 16 vCPUs (AMD EPYC).", "Our DFT code, r²SCAN single point (20 atoms, 36 k-points): 10 s on 4 vCPUs (AMD EPYC 9R45).", "Our DFT code, HSE06 single point with band energies (20 atoms, 36 k-points, bands at 4 k-points): 1.8 min on 16 vCPUs (AMD EPYC).", "Our DFT code, r²SCAN single point with band energies (20 atoms, 64 k-points, bands at 4 k-points): 21 s on 4 vCPUs (Intel Xeon 6975P-C).", "Our DFT code, r²SCAN DFPT Γ-point phonons, permittivity and Born charges with their ground state (20 atoms, 36 k-points, further k-points of its own for the field's response): 6 s on one H100 GPU.", "pydefect, finite-size charge corrections, 26 runs: 2 to 3 s each on 4 vCPUs, summing to 61 s.", "Its runs, timed or not, include those on the perfect crystal, and the semilocal search for the defect's structures."]}}